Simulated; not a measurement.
{"formula": "Au2Sb3", "space_group": "R-3m", "property": "orbital make-up of the electronic states", "method": {"name": "r²SCAN, with Löwdin's projections of the states", "program": "our DFT code", "known_error": "In our tests on 61 crystals, our DFT code and VASP agreed within 0.05 eV on a centre and 1 point on a share nine times in ten, but another choice of orbitals often changes a share by 10 to 60% of itself, and typically moves a centre by 0.1 eV, or by 0.3 for an early metal's d and 0.7 for a metal's p."}, "notes": ["Our DFT code projects the states on free atoms' orbitals, made orthogonal by Löwdin's method, and our own script averages over energy, so counts and shares are approximate.", "A shell's centre is the mean energy of the middle 80% of its filled states, over all its element's atoms, and its marks are the means around their 10% and 90% points. Its count includes its share of the bonds, so a formally empty shell has one too.", "Energies are from the Fermi level, and states are counted down to −12 eV, or −17 for Sb 5s and Sb 5p. A shell may have gaps between its marks, so its centre is a mean and needn't be a level. Weight in a distant band can pull a mark far out, and the centre too.", "Densities of states are of both spins, and are converged to about 5%, except beside narrow peaks and in dips. Those at the Fermi level are averaged over about 0.1 eV, so beside a steep edge they take in its tail.", "The rest of the states lies in shells that aren't named, such as most elements' outer s, or in no orbital, as between the atoms. Most metals' empty p shells aren't projected on, so their neighbours' counts and shares take in part of that weight.", "These states are calculated without spin–orbit coupling, which would split Au 5d and Sb 5p."], "values": {"filled_shells": {"Au 5d": {"electrons_per_atom": 9.6, "centre_eV": -4.85, "lower_mark_eV": -5.9, "upper_mark_eV": -3.5}, "Sb 5s": {"electrons_per_atom": 1.8, "centre_eV": -9.21, "lower_mark_eV": -11.4, "upper_mark_eV": -3.0}, "Sb 5p": {"electrons_per_atom": 3.3, "centre_eV": -3.32, "lower_mark_eV": -7.0, "upper_mark_eV": -0.5}}, "states_at_the_fermi_level_per_eV_per_atom": 0.47, "mean_states_per_eV_per_atom_in_ranges_from_the_fermi_level": {"−1.5 to 0 eV": 0.5, "−0.3 to 0 eV": 0.51, "0 to 0.3 eV": 0.44, "0 to 1.5 eV": 0.42}, "shares_at_the_fermi_level_percent": {"Sb 5p": 73, "Au 5d": 10, "Sb 5s": 6, "the rest": 11}, "states_at_the_fermi_level_per_eV_per_atom_of_its_element": {"Au 5d": 0.12, "Sb 5s": 0.05, "Sb 5p": 0.57}}, "structure": {"cell": {"a": 4.124, "c": 24.592}, "sites": [["Au", "6c", 0, 0, 0.3979], ["Sb", "3a", 0, 0, 0], ["Sb", "6c", 0, 0, 0.2058]], "relaxed_in": "r²SCAN", "starting_structure": "a calculated one from the Alexandria database"}, "ground_state": {"method": "r²SCAN", "program": "our DFT code", "energy_above_hull_meV_per_atom": 41, "magnetic_order": "none"}, "notes_on_the_results": {"notes": ["Within 1.5 eV of the Fermi level the density of states, per eV and atom and averaged over about 0.1 eV, is highest (0.53) at −0.70 eV. Within 1.5 eV of the Fermi level it is lowest (0.39) at +1.35 eV.", "The remaining notes are on the crystal's structure and ground state.", "An estimate puts this formula's other structure higher. It rests on a stored DFT result in our DFT code's r²SCAN+rVV10, shifted by a fit to the scale of our DFT code's r²SCAN. Only the shift depends on a structure that a learned potential relaxed."]}, "run_times": {"this_property": ["Our DFT code, r²SCAN single point with density of states (5 atoms, 10×10×10 k-mesh, 19×19×19 k-mesh for the density of states): 19 s on 16 vCPUs (AMD EPYC)."]}}